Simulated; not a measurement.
{"series": "Ions by the loss of Ph from MHPh, in the gas", "what_changes": "the central atom, M", "about": "These values are gathered from the members' own records, and the series may have further members that aren't given here. A pair of members is compared in the methods that have both. The methods disagree on it if two put it in opposite orders, each by more than any stated margin, and it's otherwise too close to tell if one is within that margin. Signs are counted likewise. A percentage is null where the mean size is within the margin. Agreement between methods doesn't show that they're right.", "quantities": [{"quantity": "the threshold at 0 K of dissociative attachment, with the electron on what is lost, in eV", "methods_and_checks": ["A threshold is the least energy that an electron has to bring for the parts at rest, with no barrier or resonance calculated, and a negative one means that the step gives out energy. Single points in PySCF, in a triple-zeta basis with diffuse functions (quadruple zeta for CCSD(T)), on ωB97X-D3(BJ) structures, with a shared spin–orbit shift and, unless the value is vertical, zero-point energy. A member may never have been made. Each ion has the lowest form that any start reached. Other isomers weren't searched for, and may lie lower. Thresholds of attachment aren't checked against measurements."], "members": [{"member": "e⁻ + ZnHPh → ZnH + Ph⁻", "ωB97M-V": 2.41, "PBE0-D3(BJ)": 2.45, "r²SCAN-D4": 2.41, "B2GP-PLYP-D3(BJ)": 2.52, "CCSD(T)": 2.64}, {"member": "e⁻ + AlHPh → AlH + Ph⁻", "ωB97M-V": 1.15, "PBE0-D3(BJ)": 1.57, "r²SCAN-D4": 1.66, "B2GP-PLYP-D3(BJ)": 1.45, "CCSD(T)": 1.29}, {"member": "e⁻ + AsHPh → AsH + Ph⁻", "ωB97M-V": 1.98, "PBE0-D3(BJ)": 2.17, "r²SCAN-D4": 2.11, "B2GP-PLYP-D3(BJ)": 2.01, "CCSD(T)": 1.93}, {"member": "e⁻ + SeHPh → SeH + Ph⁻", "ωB97M-V": 2.01, "PBE0-D3(BJ)": 2.23, "r²SCAN-D4": 2.17, "B2GP-PLYP-D3(BJ)": 2.13, "CCSD(T)": 2.06}, {"member": "e⁻ + TeHPh → TeH + Ph⁻", "ωB97M-V": 1.52, "PBE0-D3(BJ)": 1.72, "r²SCAN-D4": 1.6, "B2GP-PLYP-D3(BJ)": 1.66, "CCSD(T)": 1.56}], "agreement": {"margin": 0.05, "all methods": {"on_each_member's_sign": {"agree": 5, "disagree": 0}, "on_each_pair's_order": {"agree": 8, "disagree": 1, "too_close_to_tell": 1}}, "PBE0-D3(BJ) against ωB97M-V": {"on_each_member's_sign": {"agree": 5, "disagree": 0}, "on_each_pair's_order": {"agree": 9, "disagree": 0, "too_close_to_tell": 1}, "mean_difference": 0.214, "mean_absolute_difference_as_percent_of_the_mean_size": 11.8, "mean_absolute_difference_in_changes_between_members_as_percent_of_their_mean_size": 26.2}, "r²SCAN-D4 against ωB97M-V": {"on_each_member's_sign": {"agree": 5, "disagree": 0}, "on_each_pair's_order": {"agree": 8, "disagree": 1, "too_close_to_tell": 1}, "mean_difference": 0.176, "mean_absolute_difference_as_percent_of_the_mean_size": 9.7, "mean_absolute_difference_in_changes_between_members_as_percent_of_their_mean_size": 36.5}, "B2GP-PLYP-D3(BJ) against ωB97M-V": {"on_each_member's_sign": {"agree": 5, "disagree": 0}, "on_each_pair's_order": {"agree": 9, "disagree": 0, "too_close_to_tell": 1}, "mean_difference": 0.14, "mean_absolute_difference_as_percent_of_the_mean_size": 7.7, "mean_absolute_difference_in_changes_between_members_as_percent_of_their_mean_size": 18.9}, "CCSD(T) against ωB97M-V": {"on_each_member's_sign": {"agree": 5, "disagree": 0}, "on_each_pair's_order": {"agree": 9, "disagree": 0, "too_close_to_tell": 1}, "mean_difference": 0.082, "mean_absolute_difference_as_percent_of_the_mean_size": 5.6, "mean_absolute_difference_in_changes_between_members_as_percent_of_their_mean_size": 21.9}}}, {"quantity": "the threshold at 0 K of dissociative ionisation, in eV", "methods_and_checks": ["A threshold is the least energy that an electron has to bring for the parts at rest, with no barrier or resonance calculated, and a negative one means that the step gives out energy. Single points in PySCF, in a triple-zeta basis with diffuse functions (quadruple zeta for CCSD(T)), on ωB97X-D3(BJ) structures, with a shared spin–orbit shift and, unless the value is vertical, zero-point energy. A member may never have been made. Each ion has the lowest form that any start reached. Other isomers weren't searched for, and may lie lower. The check that follows covers only the members that are marked as within it. On 16 measured thresholds of dissociative ionisation (of halomethanes, three hydrides and three carbonyls), ωB97M-V is off by a mean of 0.25 eV (2.1%), which passes the limit of 3% that was set beforehand, as do its trends."], "members": [{"member": "e⁻ + ZnHPh → ZnH⁺ + Ph + 2 e⁻", "ωB97M-V": 11.35, "PBE0-D3(BJ)": 11.3, "r²SCAN-D4": 11.37, "B2GP-PLYP-D3(BJ)": 11.45, "CCSD(T)": 11.57}, {"member": "e⁻ + AlHPh → AlH⁺ + Ph + 2 e⁻", "ωB97M-V": 10.47, "PBE0-D3(BJ)": 10.61, "r²SCAN-D4": 10.53, "B2GP-PLYP-D3(BJ)": 10.62, "CCSD(T)": 10.69}, {"member": "e⁻ + AsHPh → AsH⁺ + Ph + 2 e⁻", "ωB97M-V": 12.53, "PBE0-D3(BJ)": 12.71, "r²SCAN-D4": 12.76, "B2GP-PLYP-D3(BJ)": 12.56, "CCSD(T)": 12.59}, {"member": "e⁻ + SeHPh → SeH⁺ + Ph + 2 e⁻", "ωB97M-V": 12.91, "PBE0-D3(BJ)": 12.93, "r²SCAN-D4": 12.83, "B2GP-PLYP-D3(BJ)": 12.91, "CCSD(T)": 12.93}, {"member": "e⁻ + TeHPh → TeH⁺ + Ph + 2 e⁻", "ωB97M-V": 11.71, "PBE0-D3(BJ)": 11.69, "r²SCAN-D4": 11.51, "B2GP-PLYP-D3(BJ)": 11.71, "CCSD(T)": 11.68}], "agreement": {"margin": 0.05, "all methods": {"on_each_member's_sign": {"agree": 5, "disagree": 0}, "on_each_pair's_order": {"agree": 10, "disagree": 0}}, "PBE0-D3(BJ) against ωB97M-V": {"on_each_member's_sign": {"agree": 5, "disagree": 0}, "on_each_pair's_order": {"agree": 10, "disagree": 0}, "mean_difference": 0.054, "mean_absolute_difference_as_percent_of_the_mean_size": 0.7, "mean_absolute_difference_in_changes_between_members_as_percent_of_their_mean_size": 10.2}, "r²SCAN-D4 against ωB97M-V": {"on_each_member's_sign": {"agree": 5, "disagree": 0}, "on_each_pair's_order": {"agree": 10, "disagree": 0}, "mean_difference": 0.006, "mean_absolute_difference_as_percent_of_the_mean_size": 1.0, "mean_absolute_difference_in_changes_between_members_as_percent_of_their_mean_size": 16.5}, "B2GP-PLYP-D3(BJ) against ωB97M-V": {"on_each_member's_sign": {"agree": 5, "disagree": 0}, "on_each_pair's_order": {"agree": 10, "disagree": 0}, "mean_difference": 0.056, "mean_absolute_difference_as_percent_of_the_mean_size": 0.5, "mean_absolute_difference_in_changes_between_members_as_percent_of_their_mean_size": 6.6}, "CCSD(T) against ωB97M-V": {"on_each_member's_sign": {"agree": 5, "disagree": 0}, "on_each_pair's_order": {"agree": 10, "disagree": 0}, "mean_difference": 0.098, "mean_absolute_difference_as_percent_of_the_mean_size": 0.9, "mean_absolute_difference_in_changes_between_members_as_percent_of_their_mean_size": 11.6}}}, {"quantity": "the threshold at 0 K of dissociative attachment, with the electron on what remains, in eV", "methods_and_checks": ["A threshold is the least energy that an electron has to bring for the parts at rest, with no barrier or resonance calculated, and a negative one means that the step gives out energy. Single points in PySCF, in a triple-zeta basis with diffuse functions (quadruple zeta for CCSD(T)), on ωB97X-D3(BJ) structures, with a shared spin–orbit shift and, unless the value is vertical, zero-point energy. A member may never have been made. Each ion has the lowest form that any start reached. Other isomers weren't searched for, and may lie lower. Thresholds of attachment aren't checked against measurements."], "members": [{"member": "e⁻ + ZnHPh → ZnH⁻ + Ph", "ωB97M-V": 2.71, "PBE0-D3(BJ)": 2.6, "r²SCAN-D4": 2.52, "B2GP-PLYP-D3(BJ)": 2.85, "CCSD(T)": 2.91}, {"member": "e⁻ + AlHPh → AlH⁻ + Ph", "ωB97M-V": 2.22, "PBE0-D3(BJ)": 2.16, "r²SCAN-D4": 2.09, "B2GP-PLYP-D3(BJ)": 2.39, "CCSD(T)": 2.2}, {"member": "e⁻ + AsHPh → AsH⁻ + Ph", "ωB97M-V": 2.05, "PBE0-D3(BJ)": 2.06, "r²SCAN-D4": 1.91, "B2GP-PLYP-D3(BJ)": 2.1, "CCSD(T)": 2.02}, {"member": "e⁻ + SeHPh → SeH⁻ + Ph", "ωB97M-V": 1.06, "PBE0-D3(BJ)": 1.06, "r²SCAN-D4": 0.9, "B2GP-PLYP-D3(BJ)": 1.13, "CCSD(T)": 1.05}, {"member": "e⁻ + TeHPh → TeH⁻ + Ph", "ωB97M-V": 0.68, "PBE0-D3(BJ)": 0.65, "r²SCAN-D4": 0.46, "B2GP-PLYP-D3(BJ)": 0.79, "CCSD(T)": 0.68}], "agreement": {"margin": 0.05, "all methods": {"on_each_member's_sign": {"agree": 5, "disagree": 0}, "on_each_pair's_order": {"agree": 10, "disagree": 0}}, "PBE0-D3(BJ) against ωB97M-V": {"on_each_member's_sign": {"agree": 5, "disagree": 0}, "on_each_pair's_order": {"agree": 10, "disagree": 0}, "mean_difference": -0.038, "mean_absolute_difference_as_percent_of_the_mean_size": 2.4, "mean_absolute_difference_in_changes_between_members_as_percent_of_their_mean_size": 5.7}, "r²SCAN-D4 against ωB97M-V": {"on_each_member's_sign": {"agree": 5, "disagree": 0}, "on_each_pair's_order": {"agree": 10, "disagree": 0}, "mean_difference": -0.168, "mean_absolute_difference_as_percent_of_the_mean_size": 9.6, "mean_absolute_difference_in_changes_between_members_as_percent_of_their_mean_size": 4.4}, "B2GP-PLYP-D3(BJ) against ωB97M-V": {"on_each_member's_sign": {"agree": 5, "disagree": 0}, "on_each_pair's_order": {"agree": 10, "disagree": 0}, "mean_difference": 0.108, "mean_absolute_difference_as_percent_of_the_mean_size": 6.2, "mean_absolute_difference_in_changes_between_members_as_percent_of_their_mean_size": 5.9}, "CCSD(T) against ωB97M-V": {"on_each_member's_sign": {"agree": 5, "disagree": 0}, "on_each_pair's_order": {"agree": 10, "disagree": 0}, "mean_difference": 0.028, "mean_absolute_difference_as_percent_of_the_mean_size": 3.0, "mean_absolute_difference_in_changes_between_members_as_percent_of_their_mean_size": 9.2}}}]}